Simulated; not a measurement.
{"formula": "Na2Au2UTe4", "space_group": "C2/m", "property": "electric field gradients and quadrupole couplings", "method": {"name": "r²SCAN+rVV10", "program": "dft", "known_error": "These runs use the DFT code's usual PAW data, as the ground state did."}, "notes": ["The gradients are for atoms at rest. Vzz is the tensor's principal value of largest size. A coupling is the size of eQVzz/h, for the isotope's tabulated quadrupole moment Q (Stone, IAEA, INDC(NDS)-0833, 2021). A site's number counts its element's sites in the structure's order.", "Spin–orbit coupling is left out, which can move the gradients at and beside Au, U and Te. In our tests it moved some heavy elements' by next to nothing, and Bi's in Bi₂Se₃ by over half.", "The gradients are those of the magnetic state, whose order, uneven filling of the orbitals or slight distortion can give a site a gradient or an asymmetry that the structure's symmetry forbids. Where it makes a site's atoms differ, the largest is given. An NQR line leaves out the hyperfine field of that order, which would split it.", "The remaining notes are on the crystal's structure and ground state.", "A partly filled 5f shell has several states in r²SCAN, and a calculation can end in one that is up to 0.1 eV per atom above the lowest, with another gap and another ranking of the magnetic orders.", "The ground state's moments on uranium are the spins alone, without the orbital moments that spin–orbit coupling brings. The real moments on uranium, and their order, may be quite different, or they may vanish.", "Spin–orbit coupling, which is left out, splits the 5f bands of uranium, and may change the band gap markedly.", "Without spin–orbit coupling, a narrow gap in r²SCAN+rVV10 of a compound of Sb, Te, Hg or Tl can be too wide as well as too narrow.", "r²SCAN+rVV10 can choose the wrong magnetic order, or give one to a crystal that really has none."], "caution": "Some of these results are doubtful; see the notes after them.", "structure": {"cell": {"a": 15.673, "b": 4.345, "c": 8.185, "beta": 116.12}, "sites": [["Na", "4i", 0.1247, 0, 0.6098], ["Au", "4i", 0.3175, 0, 0.0041], ["U", "2a", 0, 0, 0], ["Te", "4i", 0.2142, 0, 0.2358], ["Te", "4i", 0.4975, 0, 0.7305]], "relaxed_in": "r²SCAN+rVV10", "starting_structure": "a calculated one from the Alexandria database"}, "values": {"sites": {"Na": {"Vzz_1e21_V_per_m2": 0.39, "asymmetry": 0.06, "isotope": "23Na", "quadrupole_coupling_size_MHz": 0.985, "highest_NQR_line_MHz": 0.493}, "Au": {"Vzz_1e21_V_per_m2": 7.13, "asymmetry": 0.31, "Vzz_axis": "towards a neighbouring Te", "isotope": "197Au", "quadrupole_coupling_size_MHz": 94.3, "highest_NQR_line_MHz": 47.9}, "U": {"Vzz_1e21_V_per_m2": null}, "Te1": {"Vzz_1e21_V_per_m2": -27.0, "asymmetry": 0.88}, "Te2": {"Vzz_1e21_V_per_m2": 25.9, "asymmetry": 0.16}}}, "ground_state": {"method": "r²SCAN+rVV10", "program": "dft", "energy_above_hull_meV_per_atom": 42, "magnetic_order": "antiferromagnetic", "kind_of_order_is_decided_in_this_method": false}, "notes_on_the_results": {"notes": ["In 10²¹ V/m², Vzz comes out as +12.7 (asymmetry 0.62) at U. That isn't given as a value, since the f shell may be partly filled, and this calculation can't be relied on for which of its orbitals are filled.", "The gradient at Au is less sure than the known error says. Those of linear gold(I) were 11 to 38% too small, and those of square-planar gold(III) up to 1.9 mm/s off, most of all where the measured one is near zero.", "Where the asymmetry is near 1, Vzz's sign and axis say little.", "The remaining notes are on the crystal's structure and ground state.", "Against the structure on which the magnetic orders were first compared, the lowest one's relaxation shifts atoms by up to 0.05 Å."]}, "run_times": {"this_property": ["r²SCAN+rVV10 single point with electric field gradients (18 atoms, 108 k-points, spin-polarised): 62 s on 16 vCPUs (Intel Xeon)."]}}